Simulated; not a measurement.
{"step": "Mo(NH2)Br4* → Mo(NH)Br4* + H*", "face": "β-Mo₂N(001)", "about": "Part of a network of reactions for the thermal atomic layer deposition of Mo2N on itself. The slab was cut from the crystal at rev-vdW-DF2's lattice (a = 4.244, c = 7.987 Å), and is 10.3 Å thick, with its lowest 67% of atoms held and Mo and N outermost. In rev-vdW-DF2 it had the lowest surface energy of 12 endings with the film's own formula, of 8 low-index faces that aren't polar, each in its smallest cell. In rev-vdW-DF2's tests of this slab with Cl, CO and an adatom, a finer k-mesh than the energies' moved an energy of adsorption by up to 0.03 eV (1.3%), a wider cell (where the site was the same) by 0.01 eV (0.4%), and more held layers by 0.01 eV (0.6%), where the percentages are of those energies' mean size. In rev-vdW-DF2 3.5% of the bulk crystal's phonon modes are imaginary, down to 125i cm⁻¹, so it may distort, though this slab didn't. By that functional's static energies this ending would take up more N wherever the film is stable, so a lone fragment here binds to a face that would probably be partly covered. Vibrations are taken on a rigid slab, so by the reduced mass the stretch of a bond to one of its N, other than H's, can be a quarter or more too low. The film is taken to be this form of the crystal, though it may grow in another, or be amorphous.", "method": "Plane-wave PAW DFT in our DFT code. rev-vdW-DF2 made the structures and vibrations, from starts that learned potentials proposed, and r²SCAN+rVV10, optB88-vdW and RPBE are single points on those structures. optB88-vdW is close kin to rev-vdW-DF2, so their agreement shows little, and RPBE has no dispersion, so it binds large fragments too weakly. A star marks what is adsorbed. Each fragment is alone in its cell on a clean face, where a film that grows is crowded and rough. Energies are electronic, with no zero-point energy unless they say so. The slab is Mo72N36, with its lowest 72 atoms held, in a cell of 1.08 nm² by 27.5 Å, with a dipole correction. Its k-mesh is 2×2 shifted for structures and 3×3 shifted for energies, which are extrapolated from a Gaussian smearing of 0.2 eV. Each energy had a search for lower electronic states. rev-vdW-DF2's also tested for a magnet, and the other methods have spin only where it found one. Wavenumbers are with the slab held still, so by the reduced mass the stretch of a bond to one of its atoms is too low, by up to about half where that atom is much the lighter. Reactants and products are each at their lowest found, and apart, from runs that aren't among those timed here. Atoms count as bonded within 1.22 times the sum of their covalent radii plus 0.1 Å, and hollows of different stacking aren't told apart.", "search": "The learned potential PET-MAD began 18 scans and 40 guesses with the bonds half made, and refined the lowest, which it also tried at 24 other places. Another learned potential climbed from 32 copies of the lowest tops. DFT tried 4 of the lowest paths, and a lower one may exist. Moves between sites and conformers are taken to be faster than the step. One calculator jumped between all these structures, which is the likely cause of any warning on its trajectory's energy.", "known_errors": ["Against 15 barriers of small molecules on Ru, Rh, Ir and NiAl, derived from measurements (three are those of functionals that match molecular beams, one of them RPBE), the mean absolute error was 0.41 eV (46% of the mean size) in rev-vdW-DF2, 0.50 (55%) in r²SCAN+rVV10, 0.35 (39%) in optB88-vdW and 0.16 (18%) in RPBE. On average rev-vdW-DF2 put the 7 from the gas 0.56 eV (77%) too low, the 5 splittings on the surface 0.29 eV (31%) too low and the 3 recombinations 0.28 eV (22%) too high. In rev-vdW-DF2, 29 differences between them of over 0.2 eV (0.87 on average) were 58% off, and 86% had the right sign. So rev-vdW-DF2 missed our pass mark (0.2 eV and 25%, with differences under 50% off and 85% right in sign). RPBE met it. Trends between faces are barely tested. No measured case had a halogen, a precursor or a large ligand, or was on Mo or a silicide.", "In all 26 whole reactions that were checked against tabulated enthalpies (of metal halides, carbonyls and RuO₄), all four methods put the way from the gaseous precursor to the film too far uphill, by a mean 1.6 to 1.9 eV a molecule (47% to 57% of the mean size). Their spread doesn't show this error, and how it's shared among the steps is unknown.", "A random 162 steps were searched again on PET-MAD alone, about three times as hard and from another seed. In rev-vdW-DF2 its top was over 0.1 eV lower (about 14% of a typical barrier) in 24, and that much higher in 11. Only 10 of the lower ones were converged saddles that lead to the products, and those were at most 0.5 eV lower.", "As a test of the program alone, VASP made r²SCAN+rVV10 single points on the same structures for 1099 steps of smaller fragments without spin. Its barriers differed from our DFT code's by a mean 0.004 eV (0.6% of their mean size), and by at most 0.03."], "outcome": "The top is a saddle that was converged on DFT's forces, with a negative curvature along its mode. DFT relaxations from its two sides gave the structures before and after it. Those could stop at 0.05 eV/Å, so either may be a shelf and no true minimum.", "top_above_the_reactants_eV": {"rev-vdW-DF2": 1.29, "r²SCAN+rVV10": 1.65, "optB88-vdW": 1.35, "RPBE": 1.39, "range": "0.36 eV, 25% of their mean size (0.36 eV without RPBE)"}, "reaction_energy_eV": {"rev-vdW-DF2": -0.01, "r²SCAN+rVV10": 0.31, "optB88-vdW": 0.06, "RPBE": 0.09, "range": "0.32 eV, 272% of their mean size (0.32 eV without RPBE)", "signs": "too near zero to tell"}, "rates": {"about": "By transition-state theory, at kT/h over the highest in free energy of the top and the two sides, with no tunnelling, diffusion or count of equivalent paths. Where two fragments meet, a constant is per site, and is to be multiplied by both coverages. The adsorbate's atoms vibrate harmonically on a rigid slab, with imaginary modes and those under 50 cm⁻¹ raised to that, which understates the entropy of what is loosely bound.", "°C": [200, 300, 400], "forward": {"rev-vdW-DF2_zero_point_change_to_the_top_eV": -0.21, "rev-vdW-DF2_prefactor_over_the_top_at_300_°C_per_s": "9.2e+12", "log10_rate_constant_per_s": {"rev-vdW-DF2": [1.4, 3.5, 4.9], "r²SCAN+rVV10": [-2.5, 0.2, 2.2], "optB88-vdW": [0.7, 2.9, 4.5], "RPBE": [0.3, 2.5, 4.1], "range": [3.9, 3.3, 2.7], "range_without_RPBE": [3.9, 3.3, 2.7]}}, "backward": {"rev-vdW-DF2_zero_point_change_to_the_top_eV": 0.01, "rev-vdW-DF2_prefactor_over_the_top_at_300_°C_per_s": "7.7e+12", "log10_rate_constant_per_s": {"rev-vdW-DF2": [-1.0, 1.5, 3.2], "r²SCAN+rVV10": [-1.5, 1.0, 2.8], "optB88-vdW": [-0.9, 1.5, 3.2], "RPBE": [-1.0, 1.4, 3.1], "range": [0.6, 0.5, 0.4], "range_without_RPBE": [0.6, 0.5, 0.4]}}}, "in_rev-vdW-DF2": {"apart": {"Mo(NH2)Br4*": "Mo to 4 Mo; Br to 1 Mo (×3); N to 1 Mo", "Mo(NH)Br4*": "Mo to 4 Mo; Br to 1 Mo (×3); N to 1 Mo", "H*": "H to 4 Mo"}, "along_the_path": {"before": {"eV_against_the_top_on_the_structures_mesh": -1.23, "parting_N6–H7_Å": 1.03, "bonded": "Mo to 4 Mo; Br to 1 Mo (×3); N to 1 Mo"}, "top": {"eV_against_the_top_on_the_structures_mesh": 0.0, "parting_N6–H7_Å": 1.38, "bonded": "Mo to 4 Mo; Br to 1 Mo (×3); N to 1 Mo; H to 1 Mo"}, "after": {"eV_against_the_top_on_the_structures_mesh": -1.25, "parting_N6–H7_Å": 2.85, "bonded": "Mo to 4 Mo; Br to 1 Mo (×3); N to 1 Mo; H to 4 Mo"}}, "at_the_top": {"bonds_to_the_slab_Å": {"Mo1–Mo(s)": [2.86, 2.9, 3.01, 3.14], "Br2–Mo(s)": [2.57], "Br4–Mo(s)": [2.57], "Br5–Mo(s)": [2.59], "N6–Mo(s)": [2.07], "H7–Mo(s)": [1.93]}, "own_bonds_Å": {"Mo1–Br2": 2.64, "Mo1–Br3": 2.58, "Mo1–Br4": 2.62, "Mo1–Br5": 2.67, "Mo1–N6": 1.93, "N6–H8": 1.03}, "bader_charge_e": -1.32, "bader_charges_e": {"Mo1": 1.19, "Br2": -0.44, "Br3": -0.49, "Br4": -0.44, "Br5": -0.47, "N6": -1.06, "H7": 0.0, "H8": 0.4}, "work_function_eV": {"clean": 4.15, "with_it": 5.34}, "d_band_centre_of_the_bonded_atoms_when_clean_eV": -0.3, "largest_move_of_a_slab_atom_Å": 0.22, "wavenumbers_cm-1": "1288i 40 46 62 69 90 102 106 110 129 148 158 175 181 208 235 262 432 600 608 699 965 1344 3352", "structure_Å": "Mo1 0.00 0.00 1.90; Br2 -1.73 1.95 2.32; Br3 -0.22 -0.22 4.45; Br4 1.90 -1.76 2.27; Br5 1.82 1.91 2.33; N6 -1.43 -1.29 1.82; H7 -1.67 -2.50 1.21; H8 -2.12 -1.43 2.58; Mo(s) -1.42 -1.26 -0.24; Mo(s) 1.58 1.68 -0.23; Mo(s) -1.36 1.67 -0.21; Mo(s) 1.57 -1.21 -0.22"}}, "doubts": ["Some of these results are doubtful; see the notes after them."], "notes_on_the_results": {"doubts": ["Mo(NH2)Br4* has a moment in r²SCAN+rVV10 that differs from rev-vdW-DF2's by over 2 μB, so that energy may include the slab's own magnetism."]}, "run_times": ["a search for a fragment's poses with the learned potential PET-MAD (116 atoms): 694 s on 16 vCPUs (AMD EPYC).", "a search for a step's saddles with the learned potential PET-MAD (116 atoms): 1,766 s on 16 vCPUs (Intel Xeon).", "rev-vdW-DF2 search for a saddle and its ends in our DFT code, with the learned potential PET-MAD choosing the steps, 2 runs (116 atoms): 1,409 to 1,715 s each on 16 vCPUs (AMD EPYC).", "rev-vdW-DF2 relaxation of a slab in our DFT code (108 atoms): 56 s on 16 vCPUs (AMD EPYC).", "rev-vdW-DF2 single point on a slab in our DFT code, with a search for lower electronic states, 3 runs (108 to 116 atoms): 31 to 1,487 s each on 16 vCPUs (AMD EPYC, Intel Xeon).", "r²SCAN+rVV10 single point on a slab in our DFT code, with a search for lower electronic states, 2 runs (108 to 116 atoms): 227 to 294 s each on 16 vCPUs (AMD EPYC).", "optB88-vdW single point on a slab in our DFT code, with a search for lower electronic states, 2 runs (108 to 116 atoms): 95 to 357 s each on 16 vCPUs (Intel Xeon).", "RPBE single point on a slab in our DFT code, with a search for lower electronic states, 2 runs (108 to 116 atoms): 56 to 122 s each on 16 vCPUs (AMD EPYC, Intel Xeon).", "searches for saddles and their ends with a learned potential, and not DFT (116 atoms): 28 s on one shared H100.", "rev-vdW-DF2 force constants of an adsorbate by finite differences in our DFT code, 2 runs (116 atoms): 542 to 1,951 s each on 16 vCPUs (Intel Xeon)."]}